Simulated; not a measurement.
{"material": "amorphous SiO₂/largely crystalline HfO₂ with an oxide layer of 75% Be and 25% Th", "family": "dipole layers between amorphous silica and largely crystalline hafnia", "design": {"dopant": "Be", "codopant": "Th", "share": 25}, "added_cations_1e14_per_cm2": {"Be": 5.44, "Th": 1.81}, "method": "Learned potentials made this structure. NEP89 quenched the two films, and PET-MAD relaxed them, and then, with every mass set to 25 u, melted the middle of the stack at 5000 K, held it at 3200 K for 4.5 ps, cooled it to 1400 K in 9 ps and then to 100 K, and relaxed it. r²SCAN at 500 eV (PAW, Γ point, dipole correction) then relaxed it for up to 12 steps, towards 0.12 eV/Å. Atoms tagged 0 stayed where the potentials put them, and those tagged 2 moved as one body. The undoped stacks' and crystalline oxides' values were calculated beforehand in the DFT code, with the same PAW files. A threshold shift is the vacuum step of a blank, which is the same stack with a layer of HfO₂, less this stack's.", "check_against_measurements": "This method missed its check: for six elements, differences between mean shifts were 0.32 V off, where 0.25 was allowed and predicting no change gives 0.44. That supports a large change's direction, and not its size. The other quantities are unchecked. No measured shift was compared for Be. No measured shift was compared for Th.", "limits": "There is no silicon channel, gate metal or fixed charge, and the layer was put at the interface by hand. The potentials have no explicit long-range electrostatics. PET-MAD's energies favour large dipoles more than r²SCAN's do, so it probably exaggerates differences between layers. The slab's free faces can set its gap. The melt's height is fixed by an assumed volume for each oxide, which the added thickness mostly repeats.", "note": "This is one small glass. Its step scatters from glass to glass by 0.6 to 1.2 V, depending on the layer, so only the mean of many is a prediction. A state's shares are as the DFT code divides it among the atoms, and another division would give other shares.", "zero_of_the_shifts": "The blank only adds HfO₂ to HfO₂, which should shift nothing, yet its vacuum step lies 0.26 ± 0.05 V from that of the stack with no layer, for an unknown cause. So the zero of these shifts is unsure by about that much, and those from the blank were mostly more negative than the measured ones. This layer's mean shift is negative from the blank and positive from the stack with no layer, so the calculation doesn't show which way it moves a threshold.", "threshold_shift_of_all_cells_V": {"mean": -0.109, "standard_error": 0.065, "cells": 127, "mean_from_the_stack_with_no_layer": 0.157}, "r2SCAN": {"vacuum_step_hafnia_less_silica_eV": -1.857, "slab_gap_eV": 4.017, "highest_filled_state_shares": {"O": 0.94, "Si": 0.03, "Hf": 0.0, "Th": 0.0, "Be": 0.02}, "lowest_empty_state_shares": {"O": 0.41, "Si": 0.0, "Hf": 0.58, "Th": 0.0, "Be": 0.0}, "threshold_shift_V": -0.147, "largest_force_left_eV_per_angstrom": 0.06, "dopants": {"Be": {"effective_coordination_number": 3.0, "oxygen_bond_angstrom": 1.562, "share_of_its_oxygens_on_Si": 0.5, "share_of_its_oxygens_on_Hf": 0.56}, "Th": {"effective_coordination_number": 6.24, "oxygen_bond_angstrom": 2.365, "share_of_its_oxygens_on_Si": 0.46, "share_of_its_oxygens_on_Hf": 0.77}}, "Si_O_Si_bridges": 39, "oxygens_on_one_Si": 18, "O_O_bonds": 0}, "structure_from_the_learned_potentials": {"cell_angstrom": [10.5, 10.5, 29.0], "elements": "O O Si O Si Si Si O O O O Si O O O O O O O Si O Si O Si O Si Si O O Si O Si O O O O O Si O O Si O Si Si O O Si O O O O Si Si O O O Si O Si O O O O O O O O Si O Si Si O Hf O O Hf O Hf O O Hf O Hf O O O O O Hf Hf O O Hf O O O O Hf O O Hf O O O O O O O Hf Hf O O O O Hf O Hf O Hf Hf O O Hf Hf Hf O O Hf O O Hf O Hf O O O O Hf O Hf O O O O O O O O Th O O O Be Be O Be O Be O Be Th Be", "tags": "011100011011011010010101011011011011110001000101111110110001100010011101221111111222212112211211212112111122122121222221122211212222211122112121111111111111111111", "positions_angstrom": [[1.367, 3.552, 9.311], [2.04, 4.92, 11.535], [6.867, 4.982, 9.839], [8.074, 5.111, 12.972], [2.68, 0.043, 7.516], [1.785, 3.06, 7.814], [7.221, 2.867, 6.199], [6.871, 8.514, 15.395], [8.845, 10.344, 11.101], [1.906, 1.447, 7.747], [4.485, 8.724, 13.472], [7.902, 8.864, 14.246], [5.672, 4.278, 8.903], [3.647, 2.37, 13.639], [7.832, 7.715, 13.051], [3.459, 10.0, 8.862], [2.035, 2.24, 11.493], [0.466, 3.497, 6.889], [2.461, 7.602, 8.841], [6.706, 2.144, 16.61], [6.526, 1.433, 5.798], [4.392, 7.148, 13.919], [8.234, 2.994, 7.552], [7.256, 10.336, 10.747], [9.153, 5.465, 6.822], [7.049, 6.36, 12.529], [6.774, 2.662, 11.674], [6.089, 9.77, 7.032], [6.614, 1.32, 10.828], [4.61, 9.417, 12.01], [8.081, 5.749, 9.14], [10.022, 9.202, 10.917], [8.054, 2.416, 12.708], [5.876, 3.805, 6.412], [7.566, 10.41, 13.698], [9.48, 7.697, 10.996], [6.514, 6.077, 11.008], [1.249, 3.598, 10.951], [10.291, 7.312, 8.135], [7.688, 7.738, 7.61], [4.943, 3.433, 7.723], [5.563, 3.38, 12.352], [8.811, 6.591, 7.942], [9.366, 3.856, 6.669], [3.839, 0.305, 6.368], [5.666, 6.354, 13.342], [5.399, 0.698, 6.764], [9.763, 1.197, 14.302], [0.973, 5.427, 16.462], [1.46, 4.466, 14.005], [1.39, 10.432, 16.223], [1.713, 5.672, 12.957], [0.626, 4.247, 15.361], [5.242, 8.067, 8.822], [7.583, 3.759, 10.72], [9.483, 4.403, 15.256], [3.756, 8.474, 9.393], [8.5, 3.417, 5.28], [6.584, 8.789, 8.199], [10.237, 3.699, 11.461], [3.011, 6.559, 13.385], [1.533, 9.385, 7.219], [3.312, 3.668, 7.512], [7.314, 9.8, 9.248], [6.172, 9.426, 11.553], [0.505, 9.265, 9.612], [5.182, 1.82, 7.955], [8.212, 1.373, 13.988], [4.583, 7.137, 15.564], [2.888, 1.406, 12.58], [1.046, 8.33, 8.398], [0.249, 9.222, 12.429], [8.454, 9.565, 22.186], [4.956, 0.5, 23.713], [7.136, 5.212, 15.651], [1.146, 0.021, 18.241], [1.725, 4.09, 20.08], [5.171, 5.194, 16.286], [10.073, 9.078, 18.096], [4.73, 9.431, 20.07], [1.849, 4.951, 18.196], [10.202, 5.433, 21.904], [1.45, 4.314, 22.19], [3.204, 0.177, 21.901], [3.203, 5.424, 21.895], [6.844, 0.655, 17.247], [10.204, 0.182, 21.893], [3.772, 8.548, 17.775], [3.343, 7.906, 19.53], [6.704, 6.9, 23.286], [1.452, 0.499, 23.714], [4.966, 6.789, 19.98], [5.298, 8.988, 16.515], [1.45, 2.941, 23.664], [3.85, 5.572, 17.929], [3.158, 0.631, 18.418], [4.949, 2.942, 23.668], [10.336, 7.878, 19.647], [3.202, 2.898, 21.708], [8.426, 9.117, 20.097], [6.63, 2.794, 19.655], [8.451, 5.753, 23.72], [2.831, 3.204, 17.85], [4.553, 0.107, 15.8], [1.509, 9.245, 19.937], [1.494, 6.766, 19.195], [10.203, 8.156, 21.707], [6.703, 8.154, 21.703], [6.86, 7.513, 19.611], [10.204, 6.903, 23.292], [4.954, 5.751, 23.709], [6.437, 5.756, 18.26], [10.204, 2.906, 21.706], [8.353, 3.973, 20.063], [3.204, 6.898, 23.283], [3.204, 8.15, 21.699], [10.205, 1.649, 23.288], [6.705, 0.181, 21.896], [6.704, 1.647, 23.291], [3.072, 2.435, 19.635], [8.131, 1.34, 19.775], [8.455, 0.499, 23.714], [1.453, 9.564, 22.185], [3.204, 1.647, 23.292], [8.315, 10.316, 18.426], [5.038, 1.537, 19.697], [8.453, 8.194, 23.659], [9.936, 2.542, 19.582], [4.953, 8.192, 23.657], [8.456, 2.941, 23.662], [4.953, 4.309, 22.189], [6.704, 5.429, 21.898], [8.454, 4.316, 22.191], [3.974, 0.394, 11.915], [5.012, 4.103, 19.981], [8.749, 6.683, 19.241], [1.456, 8.193, 23.658], [4.955, 9.563, 22.185], [1.223, 1.521, 19.746], [0.42, 10.144, 14.393], [1.456, 5.752, 23.715], [10.352, 3.984, 18.286], [6.698, 2.902, 21.711], [9.906, 1.089, 18.054], [4.375, 4.457, 14.741], [7.532, 3.076, 17.719], [5.286, 2.917, 16.659], [0.417, 6.567, 13.055], [8.586, 5.118, 17.501], [9.411, 8.888, 14.812], [2.038, 0.559, 13.659], [3.806, 8.436, 10.994], [8.193, 4.846, 14.54], [10.168, 7.611, 12.372], [6.744, 8.767, 18.116], [4.586, 3.571, 13.509], [1.127, 2.806, 15.856], [8.86, 3.986, 11.932], [7.391, 2.17, 15.147], [4.428, 0.188, 19.256], [3.098, 1.76, 15.875], [4.997, 5.456, 19.093]]}, "structure_after_r2SCAN": {"cell_angstrom": [10.5, 10.5, 29.0], "elements": "O O Si O Si Si Si O O O O Si O O O O O O O Si O Si O Si O Si Si O O Si O Si O O O O O Si O O Si O Si Si O O Si O O O O Si Si O O O Si O Si O O O O O O O O Si O Si Si O Hf O O Hf O Hf O O Hf O Hf O O O O O Hf Hf O O Hf O O O O Hf O O Hf O O O O O O O Hf Hf O O O O Hf O Hf O Hf Hf O O Hf Hf Hf O O Hf O O Hf O Hf O O O O Hf O Hf O O O O O O O O Th O O O Be Be O Be O Be O Be Th Be", "tags": "011100011011011010010101011011011011110001000101111110110001100010011101221111111222212112211211212112111122122121222221122211212222211122112121111111111111111111", "positions_angstrom": [[1.367, 3.552, 9.311], [2.092, 4.704, 11.588], [6.89, 4.92, 9.825], [8.06, 4.951, 12.955], [2.68, 0.043, 7.516], [1.785, 3.06, 7.814], [7.221, 2.867, 6.199], [6.84, 8.303, 15.363], [8.827, 10.223, 11.149], [1.906, 1.447, 7.747], [4.52, 8.482, 13.457], [7.856, 8.664, 14.203], [5.672, 4.278, 8.903], [3.589, 2.176, 13.611], [7.744, 7.562, 12.992], [3.459, 10.0, 8.862], [1.988, 2.045, 11.443], [0.466, 3.497, 6.889], [2.461, 7.602, 8.841], [6.633, 1.72, 16.591], [6.526, 1.433, 5.798], [4.397, 6.913, 13.924], [8.234, 2.994, 7.552], [7.241, 10.244, 10.771], [9.153, 5.465, 6.822], [7.015, 6.185, 12.528], [6.767, 2.563, 11.682], [6.089, 9.77, 7.032], [6.592, 1.225, 10.84], [4.612, 9.247, 12.026], [8.081, 5.749, 9.14], [10.015, 9.111, 10.905], [8.017, 2.254, 12.73], [5.876, 3.805, 6.412], [7.528, 10.202, 13.652], [9.508, 7.59, 10.933], [6.495, 5.971, 11.003], [1.25, 3.451, 10.944], [10.291, 7.312, 8.135], [7.688, 7.738, 7.61], [4.943, 3.433, 7.723], [5.546, 3.261, 12.364], [8.811, 6.591, 7.942], [9.366, 3.856, 6.669], [3.839, 0.305, 6.368], [5.642, 6.085, 13.343], [5.399, 0.698, 6.764], [9.744, 0.965, 14.256], [0.733, 5.094, 16.549], [1.424, 4.311, 14.049], [1.355, 10.118, 16.194], [1.709, 5.479, 12.974], [0.541, 3.974, 15.339], [5.242, 8.067, 8.822], [7.581, 3.666, 10.713], [9.408, 4.044, 15.156], [3.756, 8.474, 9.393], [8.5, 3.417, 5.28], [6.584, 8.789, 8.199], [10.234, 3.566, 11.444], [2.985, 6.376, 13.428], [1.533, 9.385, 7.219], [3.312, 3.668, 7.512], [7.314, 9.8, 9.248], [6.156, 9.306, 11.531], [0.505, 9.265, 9.612], [5.182, 1.82, 7.955], [8.19, 1.154, 13.954], [4.598, 6.846, 15.564], [2.833, 1.22, 12.55], [1.046, 8.33, 8.398], [0.286, 9.047, 12.391], [8.388, 8.997, 22.162], [4.89, -0.068, 23.689], [7.084, 4.87, 15.637], [1.089, -0.477, 18.215], [1.649, 3.554, 20.057], [5.125, 4.875, 16.303], [10.02, 8.582, 18.058], [4.668, 8.883, 20.061], [1.736, 4.422, 18.189], [10.136, 4.865, 21.88], [1.384, 3.746, 22.166], [3.138, -0.391, 21.877], [3.136, 4.856, 21.871], [6.764, 0.21, 17.205], [10.138, -0.386, 21.869], [3.732, 8.098, 17.764], [3.286, 7.341, 19.47], [6.638, 6.332, 23.262], [1.386, -0.069, 23.69], [4.912, 6.264, 19.982], [5.26, 8.671, 16.518], [1.384, 2.373, 23.64], [3.741, 5.15, 17.953], [3.094, 0.115, 18.452], [4.883, 2.374, 23.644], [10.276, 7.375, 19.614], [3.136, 2.33, 21.684], [8.374, 8.599, 20.063], [6.562, 2.273, 19.636], [8.385, 5.185, 23.696], [2.801, 2.724, 17.851], [4.467, -0.25, 15.785], [1.443, 8.71, 19.911], [1.411, 6.229, 19.193], [10.137, 7.588, 21.683], [6.637, 7.586, 21.679], [6.781, 7.014, 19.578], [10.138, 6.335, 23.268], [4.887, 5.183, 23.685], [6.36, 5.268, 18.242], [10.138, 2.338, 21.682], [8.292, 3.435, 20.057], [3.138, 6.33, 23.259], [3.137, 7.582, 21.675], [10.139, 1.081, 23.264], [6.639, -0.387, 21.872], [6.638, 1.079, 23.267], [3.016, 1.903, 19.617], [8.051, 0.81, 19.745], [8.388, -0.069, 23.69], [1.387, 8.996, 22.161], [3.138, 1.079, 23.268], [8.247, 9.814, 18.394], [4.992, 0.998, 19.678], [8.387, 7.626, 23.636], [9.855, 2.005, 19.56], [4.886, 7.624, 23.633], [8.389, 2.373, 23.638], [4.887, 3.742, 22.165], [6.638, 4.861, 21.874], [8.388, 3.748, 22.168], [3.953, 0.215, 11.943], [4.94, 3.579, 19.948], [8.683, 6.186, 19.18], [1.39, 7.625, 23.634], [4.889, 8.996, 22.161], [1.146, 0.999, 19.715], [0.39, 9.908, 14.373], [1.389, 5.184, 23.691], [10.278, 3.443, 18.269], [6.632, 2.334, 21.687], [9.834, 0.586, 18.02], [4.32, 4.21, 14.752], [7.47, 2.609, 17.718], [5.229, 2.522, 16.61], [0.404, 6.366, 12.978], [8.554, 4.637, 17.47], [9.371, 8.669, 14.761], [1.981, 0.372, 13.633], [3.782, 8.324, 10.985], [8.121, 4.568, 14.5], [10.272, 7.451, 12.255], [6.688, 8.298, 18.101], [4.536, 3.364, 13.499], [1.11, 2.559, 15.822], [8.867, 3.902, 11.898], [7.359, 1.842, 15.161], [4.353, -0.347, 19.277], [3.053, 1.429, 15.835], [4.928, 4.95, 19.084]]}, "run_times": ["melt and quench of 2 cells with the learned potential PET-MAD, 64 runs (162 atoms): 2,350 to 7,315 s each on 4 vCPUs (AMD EPYC, Intel Xeon).", "r²SCAN relaxation, 128 runs (162 atoms): 141 to 1,270 s each on 16 vCPUs (AMD EPYC, Intel Xeon).", "HSE06 single point, 4 runs (162 atoms): 645 to 1,052 s each on 16 vCPUs (AMD EPYC, Intel Xeon)."]}